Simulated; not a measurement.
{"formula": "Ba2SrSc2O6", "space_group": "I4/mmm", "property": "refractive index and optical absorption", "method": {"name": "r²SCAN by independent particles, moved to HSE06's gap, without excitons, local fields, phonons or spin–orbit coupling", "program": "dft", "known_error": "In our tests on 54 crystals with direct gaps over 1.2 eV, it missed the refractive index measured below the gap by 3% on average, while Abbe numbers were about a quarter too high, and absorption near the edge was often only half the measured."}, "notes": ["Coordinates of k are in the reciprocal axes of the conventional cell.", "The remaining notes are on the crystal's structure and ground state.", "The gap in r²SCAN is typically 20 to 30% too narrow, by our tests."], "values": {"refractive_index_at_long_wavelengths": 1.94, "electronic_permittivity": 3.78, "refractive_index_at_589_nm": 1.98, "refractive_index_at_589_nm_by_polarisation": {"across c": 1.97, "along c": 2.0}, "birefringence_at_long_wavelengths": 0.029, "birefringence_at_589_nm": 0.032, "abbe_number": 35, "onset_of_direct_absorption_at_1_per_μm_eV": 4.96, "onset_above_band_gap_eV": 0.93, "onset_of_direct_absorption_at_10_per_μm_eV": 5.74, "direct_absorption_at_589_nm_per_μm": 0, "efficiency_of_an_ideal_solar_cell_0.5_μm_thick_by_direct_absorption_percent": 0.0}, "structure": {"cell": {"a": 4.109, "c": 20.813}, "sites": [["Ba", "4e", 0, 0, 0.1801], ["Sr", "2a", 0, 0, 0], ["Sc", "4e", 0, 0, 0.4031], ["O", "4e", 0, 0, 0.3082], ["O", "8g", 0, 0.5, 0.079]], "relaxed_in": "r²SCAN", "starting_structure": "a calculated one from the Open Quantum Materials Database"}, "ground_state": {"method": "r²SCAN", "program": "dft", "energy_above_hull_meV_per_atom": 0, "magnetic_order": "none"}, "notes_on_the_results": {"notes": ["Every transition is moved up by 1.00 eV, which makes the least direct gap 4.03 eV, as in HSE06. That is also its band gap.", "The transition across r²SCAN's least direct gap, at the zone-boundary point k = (0.5, 0.5, 0), is forbidden or nearly so: its Kane energy 2|p|²/m is under 0.01 eV. The first transition at that point whose mean Kane energy is 1 eV or more lies 2.36 eV higher.", "Direct absorption that is under 1 per μm, but can still matter in a thick piece, begins at the least direct gap of 4.03 eV.", "Some polarisation reaches 1 per μm at 4.95 eV, and at 5.10 eV all of them do, a spread of 0.15 eV. By axis, it is first reached at 4.95 eV across c and 5.10 eV along c.", "Up to 11 eV, the mean ε₂, smoothed, has peaks of 5.1 at 7.9 eV and 4.9 at 9.9 eV.", "The onsets share the error of HSE06's gap. In our tests on crystals other than halides to which it gave 4 to 6 eV, HSE06 missed 14 measured band gaps by 0.4 eV on average, nearly always too narrow, and 28 edges of absorption by as much, either way."]}, "run_times": {"this_property": ["HSE06 single point with band energies (11 atoms, 49 k-points, bands at 3 k-points): 12 s on 16 vCPUs (AMD EPYC).", "r²SCAN single point with independent-particle optics, 2 runs (11 atoms, 100 k-points): 10 s (1 k-point for the optics, 44 empty bands) and 2.0 min (62 empty bands) on 4 vCPUs (AMD EPYC).", "Together these used 12 vCPU-minutes."]}}